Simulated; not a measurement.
{"formula": "LaNiRhSnAs", "space_group": "P4/nmm", "property": "Mössbauer parameters", "of": {"nucleus": "119Sn"}, "method": {"name": "r²SCAN", "program": "dft", "known_error": "In our tests its isomer shifts missed 27 measured ones by 0.12 mm/s on average, and its splittings were typically a quarter off, and too large for tin(II)."}, "notes": ["The parameters are for atoms at rest. Velocities are for the γ ray of 23.87 keV. The splitting has the sign of eQVzz, for the excited level's tabulated quadrupole moment Q of −132 mb (Stone, IAEA, INDC(NDS)-0833, 2021).", "The isomer shift is against CaSnO₃ or SnO₂, from the density at the nucleus by a straight line that is fitted to the measured shifts of 27 sites. How well it ranks similar crystals hasn't been tested.", "Spin–orbit coupling is left out, which can move the gradients at and beside Sn. In our tests it moved some heavy elements' by next to nothing, and Bi's in Bi₂Se₃ by over half."], "values": {"sites": {"Sn": {"isomer_shift_mm_per_s": 1.61, "quadrupole_splitting_mm_per_s": 0.85, "Vzz_1e21_V_per_m2": -10.2, "asymmetry": 0, "Vzz_axis": "along c"}}}, "structure": {"origin_choice": 2, "cell": {"a": 4.321, "c": 10.359}, "sites": [["La", "2c", 0.25, 0.25, 0.222], ["Ni", "2a", 0.75, 0.25, 0], ["Rh", "2c", 0.25, 0.25, 0.6507], ["Sn", "2b", 0.75, 0.25, 0.5], ["As", "2c", 0.25, 0.25, 0.8869]], "relaxed_in": "r²SCAN", "starting_structure": "a calculated one from the Open Quantum Materials Database"}, "ground_state": {"method": "r²SCAN", "program": "dft", "energy_above_hull_meV_per_atom": 63, "magnetic_order": "none"}, "notes_on_the_results": {"notes": ["By Löwdin's projections, Sn's valence shell holds 1.30 s and 2.72 p electrons, of which the p orbital along the axis of Vzz holds 1.01 electrons, and the two across it 0.85 each on average. These counts move charge from anions to cations, so they compare only between sites with like neighbours, and to about 0.03 electron. In our tests an imbalance of under 0.2 electron followed the gradient poorly. In a few test crystals an s electron was worth about +3.6 mm/s of shift, and a p electron −0.4."]}, "run_times": {"this_property": ["r²SCAN single point with electric field gradients (10 atoms, 2,000 k-points): 27 s on 16 vCPUs (AMD EPYC).", "r²SCAN single point with electric field gradients (10 atoms, 968 k-points): 51 s on 4 vCPUs (AMD EPYC).", "r²SCAN single point (10 atoms, 432 k-points): 32 s on 4 vCPUs (AMD EPYC).", "Together these used 13 vCPU-minutes."]}}